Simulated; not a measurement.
{"formula": "LaFe2Ga2B", "space_group": "P4/mmm", "property": "relaxed structure and formation energy", "method": {"name": "r²SCAN", "program": "dft", "known_error": "On magnetic metals in our tests, it missed measured formation enthalpies by 0.08 eV per atom and volumes by 2% on average. Its competing phases and elements may have used any of our builds. Put on one zero, their energies agreed within 0.13 meV per atom in nine of ten, but about one magnetic run in fifty ended in another state."}, "notes": ["A learned potential took the relaxation's first steps, and DFT finished it. No distortion of lower symmetry was looked for, except any that an order of spins or orbitals brings, so the crystal may be unstable against one.", "The hull is built from a list of measured and predicted phases of these elements, in the same method. Most of those were relaxed by a learned potential and then loosely by DFT, which in a few left the potential's cell as it was.", "In our tests the cohesive energies of 22 transition metals missed by 0.4 eV per atom on average, and a compound carries its elements' errors in proportion.", "The states at the Fermi level are averaged over about 0.1 eV.", "Our list of phases has no other structure of this formula, so none was compared.", "r²SCAN puts the magnetic metals Cr, Fe and Co too low in energy beside many of their compounds, so one that has been made can seem unstable, most of all where that element is among its competing phases. In our tests, the formation energies of CoSb, Co₂P, Zr₂Co, HfCo₂, FeGe, FeSi and Cr₃Si lay about 0.1 to 0.2 eV per atom above measured ones, but those of Pt's alloys with Cr or Fe (CrPt₃, FePt, FePt₃ and Fe₃Pt) lay about as far below.", "r²SCAN can give a metal moments that are too large, or that the real one lacks, and can choose the wrong order."], "caution": "Some of these results are doubtful; see the notes after them.", "structure": {"cell": {"a": 4.072, "c": 5.707}, "sites": [["La", "1a", 0, 0, 0], ["Fe", "2e", 0, 0.5, 0.5], ["Ga", "2h", 0.5, 0.5, 0.2407], ["B", "1b", 0, 0, 0.5]], "relaxed_in": "r²SCAN", "before_relaxation": {"source": "a calculated one from the Alexandria database", "space_group": "P4/mmm", "cell": {"a": 4, "c": 5.662}, "sites": [["La", "1a", 0, 0, 0], ["Fe", "2e", 0, 0.5, 0.5], ["Ga", "2h", 0.5, 0.5, 0.2458], ["B", "1b", 0, 0, 0.5]]}}, "values": {"formation_energy_eV_per_atom": -0.34, "energy_above_hull_meV_per_atom": 191, "cohesive_energy_eV_per_atom": 4.53, "band_gap_eV": 0.0, "states_at_fermi_level_per_eV_per_atom": 0.34, "unenhanced_sommerfeld_coefficient_mJ_per_K2_per_mol_of_atoms": 0.81, "density_g_per_cm3": 7.03, "volume_Å3_per_atom": 15.77, "magnetic_order": "antiferromagnetic", "kind_of_order_is_decided_in_this_method": true, "net_moment_μB_per_formula_unit": 0.0, "dimensions_of_bonding": 3, "is_polar": false, "nearest_neighbours_Å": {"Fe–B": 2.04, "Fe–Ga": 2.52, "La–B": 2.85}, "neighbours": {"La": "2 B at 2.85 Å (180° apart) and 8 Ga at 3.19 Å", "Fe": "2 B at 2.04 Å (180° apart), 4 Ga at 2.52 Å and 4 Fe at 2.88 Å", "Ga": "4 Fe at 2.52 Å, 2 Ga at 2.75 and 2.96 Å and 4 La at 3.19 Å", "B": "4 Fe at 2.04 Å and 2 La at 2.85 Å [BFe₄La₂ octahedron]"}, "shortest_distances_of_other_pairs_Å": {"La–Fe": 3.51}, "lowest_mixture_of_other_formulas": [{"formula": "Fe2B", "space_group": "I4/mcm", "share_of_atoms": 0.5, "formation_energy_eV_per_atom": -0.243, "structure_is_from": "the Materials Project"}, {"formula": "LaGa2", "space_group": "P6/mmm", "share_of_atoms": 0.5, "formation_energy_eV_per_atom": -0.819, "structure_is_from": "the Materials Project"}], "energy_above_that_mixture_meV_per_atom": 191}, "notes_on_the_results": {"notes": ["The formation energy is relative to double hcp La, ferromagnetic bcc Fe, α-Ga and α-rhombohedral B.", "In its magnetic order, a distortion strains the crystal by up to 1.0%, which is averaged out in the structure that is given."]}, "run_times": {"relaxation_and_ground_state": ["The learned potential PET-OMat, first guess at the structure, which DFT may not use (6 atoms): 7 s on 4 vCPUs (AMD EPYC).", "r²SCAN single point, 17 runs: from 6 s (6 atoms, 360 k-points, light settings) to 38 s (6 atoms, 864 k-points, spin-polarised) on 4 vCPUs (Intel Xeon), summing to 4.4 min.", "r²SCAN single point, 4 runs (spin-polarised): from 7 s (24 atoms, 90 k-points, light settings) to 13 s (24 atoms, 100 k-points, light settings) on 16 vCPUs, summing to 37 s.", "r²SCAN relaxation, 2 runs (spin-polarised): 8 s (6 atoms, 400 k-points, 7 steps) and 8 s (12 atoms, 200 k-points, 6 steps) on 16 vCPUs (AMD EPYC).", "r²SCAN single point, 2 runs (6 atoms, spin-polarised, light settings): 16 s (294 k-points) and 16 s (288 k-points) on 4 vCPUs (Intel Xeon).", "r²SCAN single point with band energies (12 atoms, 432 k-points, bands at 189 k-points, spin-polarised): 30 s on 16 vCPUs (Intel Xeon).", "Together these used 42 vCPU-minutes."]}}